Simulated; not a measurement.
{"what": "Modifying a surface, as before an etch: O replaced by 2 F, on fluorinated α-Al₂O₃(0001), with 15.3 bridging F per nm²", "coverage": "6 exchanges in the cell, which is 4.4 per nm², or 6/7 for each (1×1) cell of the unreconstructed face", "series": "The coverage changes, through 1, 2, 3, 4 and 6 in the cell.", "method": "Plane-wave PAW DFT in our DFT code, with a smooth cutoff centred on 570 eV, a Γ-centred 2×2 mesh, a dipole correction, and Gaussian smearing of 0.02 eV, extrapolated to zero. Slabs and gases were relaxed in r²SCAN+rVV10. RPBE, rev-vdW-DF2 and HSE06 are single points on the r²SCAN+rVV10 structures and lattice, and of those only rev-vdW-DF2 has dispersion. The cell keeps the untreated lattice, so a modified layer can be strained. Energies have no zero-point, thermal or spin–orbit terms, and none is a barrier. Each slab's energy had a search for lower electronic states, spin-polarised ones included (a lighter one in HSE06). Each gas is the lowest of a few shapes, in each functional's own lowest spin, which needn't be the measured ground state.", "starting_surface": "Al₄₂F₄₂O₄₂, over 137.0 Å². The slab was cut from the bulk crystal, with 4 Al–O₃–Al layers, of which the lowest is held. Each outer Al and its three O were replaced by three F. Its back has the same ending, which is held too.", "search": "Basin hopping with short anneals, on the learned potentials PET-MAD-XS and PET-MAD-S (1.6), which have no spin, tried 11,562 structures, with the added atoms on the surface, in its bonds and beneath it. From the lowest, 200 more were tried on another learned potential. The surface's own atoms could move, but none was added or lost beyond the exchange, which fixes only the net composition. A structure didn't count if a molecule had come off, if two like added atoms had bonded, if one lay among the held atoms, or if it stood over 6 Å above the starting top. DFT calculated 16 of them and relaxed 5, with PET-MAD-S choosing the optimiser's steps. The lowest in this cell needn't be the real surface's form, nor one that it can reach.", "known_errors": "This surface's values haven't been checked against measurements. On elemental metals, r²SCAN+rVV10 overbound 14 measured adatoms by a mean 12% of their bonds (0.41 eV), and RPBE erred by 5%. Against nine measured enthalpies of reactions among main-group gases, the bare electronic energies were off by a mean 2% (0.16 eV) in r²SCAN+rVV10, 8% in RPBE, 5% in rev-vdW-DF2 and 2% in HSE06. Against four of tungsten's fluorides, which also lack spin–orbit coupling, r²SCAN+rVV10 overbound by a mean 7% (0.9 eV). Removal energies haven't been checked against measurements, and aren't etch rates. They can jump by several eV between coverages, with how well the hole heals. Of about 1,600 whose remaining atoms another calculation also reached, a fifth were over 10% lower with the rest in its lowest known form. RPBE's removal energies can be far below the others'. In one test each on Si, TiN and HfO₂, relaxing the slabs in RPBE at its own volume raised them by 1, 5 and 19% (up to 0.65 eV), which closed under a fifth of that difference. A second search, twice as hard and from another seed, ended over 0.05 eV a cell above or below the first in 3 of 78 plain overlayers, and in 33 of 76 rebuilt layers. Those 33 differed by a median 3% of the mean reaction energy (0.04 eV), and four by over 10%. On the same structures and one k-point, VASP differed from our DFT code by a mean 0.7% in both 173 reaction energies (0.01 eV) and 100 removal energies (0.03 eV). Lower structures can still have been missed. A rebuilt layer's shift of levels depends on the structure that its search ended in, which all the methods share. In 76 such layers a second search moved it by a mean 22% (0.24 eV) in r²SCAN+rVV10, and by up to 2 eV, with a change of sign. It moved 78 plain overlayers' shifts by a mean 4%, and seven of those by 0.05 to 0.5 eV.", "lowest_structure_in_r²SCAN+rVV10": "Back bonds broken in the cell, besides those of the atoms that were exchanged: 3. Added atoms that lie beneath a neighbour: 3. Atoms other than H, N, O, S and halogens that lie over 1.2 Å from the starting places that they best match: 4 Al (up to 2.4 Å; 4 lifted by over 1.5 Å, and at most 2.4).", "reaction_energies_eV (negative is downhill)": [{"reaction": "O(surface) + 2 HF(g) → 2 F(surface) + H₂O(g)", "mean_from_the_starting_surface": {"r²SCAN+rVV10": -0.77, "RPBE": -0.65, "rev-vdW-DF2": -0.65, "HSE06": -0.62}, "methods_on_its_sign": "they agree", "mean_from_4_to_6_in_the_cell": {"r²SCAN+rVV10": -1.11, "RPBE": -1.02, "rev-vdW-DF2": -0.99, "HSE06": -0.99}}, {"reaction": "O(surface) + F₂(g) → 2 F(surface) + 1/2 O₂(g)", "mean_from_the_starting_surface": {"r²SCAN+rVV10": -3.91, "RPBE": -3.69, "rev-vdW-DF2": -3.65, "HSE06": -3.81}, "methods_on_its_sign": "they agree"}], "taking_off_an_atom": {"about": "The energy to take one atom of the surface into the gas, alone or with ligands from within 5 Å. PET-MAD-S ranked up to 12 unlike atoms that have enough within that reach, mostly with only their own and the nearest others, and DFT relaxed what the easiest of those left behind. That had no further search, so each value is an upper bound on its reaction's energy in this cell. A lone atom was taken from a modified site. Bonds and moves are net changes, since a like atom can drop into the hole. Only these products were tried.", "from_this_surface": [{"leaves_as": "AlF₃(g)", "its_unpaired_electrons_in_r²SCAN+rVV10": 0, "energy_eV": {"r²SCAN+rVV10": 3.05, "RPBE": 1.62, "rev-vdW-DF2": 2.47, "HSE06": 2.49}, "methods_on_the_sign": "they agree", "bonds_cut": {"Al–F": 9}, "net_bonds_gained_by_the_rest": {"Al–F": 3}, "its_ligands": "It had 3 of its 3 ligands, but by the net change it left 3 of those behind, and took 3 from other atoms.", "atoms_tried": 2, "largest_move_of_the_rest_Å": 0.93}]}, "the_modified_layer": {"about": "All in r²SCAN+rVV10, as means over each group. For the surface's own atoms, two numbers are the values before and after the modification. Bonds are judged by distance. A back bond joins two of the starting surface's atoms, other than H and terminal groups, and counts as broken once it's 25% longer or another atom has gone into it. ICOHP (more negative for a stronger covalent bond, and not a bond energy) and the bond order ICOBI come from our DFT code's own, still provisional projection, and compare only between bonds of the same elements. Bader's charges are left out where their basins are in doubt. Löwdin's depend on the projection, and show only trends.", "added_atoms": [{"atoms": "6 F, bonded to 2 Al", "height_over_those_Å": 0.95, "Bader_charge_e": -0.89, "Löwdin_charge_e": -0.46, "F–Al": {"length_Å": 1.814, "range_Å": [1.77, 1.85], "ICOHP_eV": -5.12, "ICOBI": 0.37}}, {"atoms": "3 F, bonded to 3 Al, with at least one of those over 0.6 Å above it", "height_over_those_Å": 0.35, "Bader_charge_e": -0.93, "Löwdin_charge_e": -0.42, "F–Al": {"length_Å": 1.958, "range_Å": [1.86, 2.11], "ICOHP_eV": -3.81, "ICOBI": 0.27}}, {"atoms": "3 F, bonded to 1 Al", "height_over_those_Å": 1.29, "Bader_charge_e": -0.86, "Löwdin_charge_e": -0.54, "F–Al": {"length_Å": 1.641, "ICOHP_eV": -7.77, "ICOBI": 0.66}}], "lowest_and_highest_added_atom_over_the_starting_top_Å": [-2.18, 2.35], "mean_distance_to_the_nearest_like_added_atom_Å": {"F": 2.55}, "the_surface's_atoms": [{"atoms": "9 Al, bonded to 1 F of the added atoms", "rise_Å": 0.0, "Bader_charge_e": [2.6, 2.61], "change_of_Löwdin_charge_e": 0.04, "back_bonds_an_atom": {"before": 6.0, "kept": 5.0, "lost_in_the_exchange": 1.0}, "kept_back_bonds": {"to": "F, O", "length_Å": [1.911, 1.89], "ICOHP_eV": [-4.59, -4.83], "ICOBI": [0.377, 0.395]}}, {"atoms": "3 Al, bonded to 2 F of the added atoms", "rise_Å": 0.07, "Bader_charge_e": [2.6, 2.61], "change_of_Löwdin_charge_e": 0.05, "back_bonds_an_atom": {"before": 6.0, "kept": 4.0, "lost_in_the_exchange": 2.0}, "kept_back_bonds": {"to": "O", "length_Å": [1.878, 1.86], "ICOHP_eV": [-5.05, -5.35], "ICOBI": [0.428, 0.457]}}, {"atoms": "3 lifted Al, bonded to 2 F of the added atoms", "rise_Å": 1.89, "Bader_charge_e": [2.62, 2.64], "change_of_Löwdin_charge_e": 0.15, "back_bonds_an_atom": {"before": 6.0, "kept": 3.0, "broken": 1.0, "lost_in_the_exchange": 2.0}, "kept_back_bonds": {"to": "F", "length_Å": [1.757, 1.791], "ICOHP_eV": [-5.74, -5.22], "ICOBI": [0.405, 0.387]}}, {"atoms": "1 lifted Al, bonded to 3 F of the added atoms", "rise_Å": 2.35, "Bader_charge_e": [2.62, 2.64], "change_of_Löwdin_charge_e": 0.14, "back_bonds_an_atom": {"before": 6.0, "kept": 3.0, "lost_in_the_exchange": 3.0}, "kept_back_bonds": {"to": "F", "length_Å": [1.845, 1.834], "ICOHP_eV": [-4.84, -4.91], "ICOBI": [0.34, 0.353]}}], "broken_back_bonds_in_the_cell": 3}, "levels_eV": {"about": "The edges are the highest filled and lowest empty levels on the mesh, from the vacuum over the top face. The whole slab's are often states of its untreated back. They are a thin slab's, which may be surface states, and aren't the bulk's ionisation energy or electron affinity.", "edges": {"r²SCAN+rVV10": {"before": {"whole_slab": [-9.32, -1.61]}, "after": {"whole_slab": [-9.58, -2.69]}}, "HSE06": {"before": {"whole_slab": [-10.19, -1.5]}, "after": {"whole_slab": [-10.55, -2.55]}}}, "rise_of_the_vacuum_level_over_the_held_atoms'_potential": {"r²SCAN+rVV10": 0.92, "RPBE": 0.91, "rev-vdW-DF2": 0.9, "HSE06": 0.92}}, "other_structures": {"others_that_r²SCAN+rVV10_relaxed_to_within_0.01_to_0.2_eV_a_cell": 1}, "structure": {"about": "Relaxed in r²SCAN+rVV10, in Cartesian Å, and without its 28 deepest atoms.", "cell": [[12.576, 0.0, 0.0], [-6.288, 10.891, 0.0], [0.0, 0.0, 26.0]], "added": ["F 7.88 5.39 10.67", "F 1.62 7.60 10.67", "F 0.38 1.02 10.66", "F 3.88 8.71 10.39", "F 6.50 9.39 10.39", "F 5.78 6.79 10.39", "F 7.49 4.62 6.21", "F 1.15 8.32 6.21", "F 1.24 1.07 6.21", "F 6.68 9.53 6.14", "F 5.81 6.56 6.14", "F 3.67 8.80 6.14"], "others": ["Al 5.39 8.30 9.52", "Al 2.59 7.87 9.37", "Al 0.14 0.05 9.37", "Al 7.16 6.08 9.37", "F 5.24 9.85 8.55", "F 4.13 7.39 8.55", "F 6.81 7.66 8.55", "F 5.06 2.80 8.35", "F 7.09 0.44 8.35", "F -2.26 10.76 8.35", "F 6.15 5.05 8.35", "F 2.20 9.26 8.35", "F -4.75 10.58 8.35", "F 2.54 1.96 8.32", "F -0.27 9.00 8.32", "F 7.62 3.05 8.32", "F 3.12 4.64 8.31", "F -2.88 8.16 8.31", "F 9.65 1.20 8.31", "F 1.69 6.75 8.30", "F 8.58 5.87 8.30", "F -0.39 1.39 8.30", "F -1.85 3.43 8.29", "F -1.50 6.12 8.29", "F 0.66 4.46 8.29", "Al -0.90 4.67 7.51", "Al 3.55 3.15 7.48", "Al -1.81 9.28 7.48", "Al 8.14 1.58 7.48", "Al 6.25 3.61 7.25", "Al 0.90 9.89 7.24", "Al 2.73 0.49 7.24", "Al 1.85 5.36 7.15", "Al 10.90 1.94 7.15", "Al -2.87 6.70 7.15", "O 6.70 2.05 6.28", "O -0.68 10.29 6.28", "O 3.86 1.66 6.28", "O 4.73 4.07 6.27", "O 8.35 0.09 6.27", "O -3.20 9.84 6.27", "O 0.19 5.67 6.24", "O -2.31 5.11 6.24", "O -0.57 3.22 6.24", "O -1.56 7.89 6.24", "O 2.23 3.63 6.24", "O 9.21 2.48 6.24", "O 8.32 7.20 6.12", "O 2.97 6.31 6.12", "O 11.17 0.49 6.12", "Al 5.39 1.04 5.45", "Al 4.47 5.68 5.40", "Al -4.46 8.81 5.40", "Al 3.58 10.41 5.40", "Al -0.10 7.23 5.37", "Al 0.93 2.70 5.37", "Al 9.06 4.07 5.37", "Al 2.75 7.72 4.95", "Al 7.22 6.30 4.95", "Al 6.21 10.88 4.95", "Al -0.90 4.67 4.91", "Al 8.07 1.54 4.89", "Al 3.61 3.11 4.89", "Al -1.80 9.35 4.89", "O -4.78 10.29 4.09", "O 5.92 5.22 4.09", "O 2.46 9.38 4.09", "O 1.36 6.80 4.09", "O -0.18 1.64 4.09", "O 8.70 5.56 4.09", "O 5.13 2.48 4.08", "O 6.77 0.55 4.08", "O 4.28 0.09 4.08", "O 2.29 2.13 4.07", "O -0.30 8.70 4.07", "O 7.89 3.17 4.07", "O 0.62 4.06 4.06", "O -1.13 6.29 4.06", "O 10.39 3.65 4.06", "O 4.24 7.14 4.06", "O 6.97 7.88 4.06", "O 4.97 9.88 4.06", "O -3.09 8.37 4.03", "O 3.40 4.72 4.03", "O 9.57 0.92 4.03", "Al 6.29 3.64 3.16", "Al 0.91 9.85 3.16", "Al 2.68 0.52 3.16", "Al 1.81 5.20 3.15", "Al -2.71 6.74 3.15", "Al 10.79 2.06 3.15", "Al 5.39 8.30 3.15"]}, "run_times": ["r²SCAN+rVV10 relaxation of the starting surface in our DFT code, with other functionals' single points (126 atoms): 353 s on 16 vCPUs (AMD EPYC).", "r²SCAN+rVV10 relaxations of a gas in our DFT code, with other functionals' single points, 5 runs (2 to 4 atoms): 85 to 1,851 s each on 8 vCPUs (AMD EPYC).", "relaxations with the treatment undone, on the learned potential PET-MAD-S (1.6): 180 s on 16 vCPUs (AMD EPYC).", "HSE06 single points in our DFT code, from r²SCAN+rVV10's states (126 atoms): 35 s on one H100.", "basin hopping on the learned potentials PET-MAD-XS and PET-MAD-S (1.6), 2 runs (132 atoms): 3,389 to 4,245 s each on 16 vCPUs (AMD EPYC).", "random changes to structures, with no calculation: 8 s on 4 vCPUs (AMD EPYC).", "relaxations with a learned potential, and not DFT (132 atoms): 20 s on one shared H100.", "r²SCAN+rVV10 relaxations of a coverage's candidates in our DFT code, with other functionals' single points (132 atoms): 883 s on 16 vCPUs (AMD EPYC).", "r²SCAN+rVV10 relaxations of the surfaces that products leave behind, in our DFT code, with other functionals' single points (128 atoms): 778 s on 16 vCPUs (AMD EPYC).", "HSE06 single points in our DFT code, from r²SCAN+rVV10's states (132 atoms): 67 s on one H200."]}